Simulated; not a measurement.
{"formula": "HgInSeCl", "space_group": "P3m1", "property": "spin–orbit splittings at the band edges", "method": {"name": "r²SCAN with spin–orbit coupling", "program": "dft", "known_error": "In our tests on 11 semiconductors with no atom heavier than tellurium, r²SCAN's split-off energies were typically 5% under the measured ones (in Carrier and Wei, arXiv:cond-mat/0403409), while its gaps are usually too narrow, and its spin splittings have had only one test against measurement (Sakano et al., arXiv:1205.3005)."}, "notes": ["The bands, and so the gap, were made self-consistent with spin–orbit coupling, with no atom moved.", "The remaining notes are on the crystal's structure and ground state.", "Without spin–orbit coupling, a narrow gap in r²SCAN+rVV10 of a compound of Sb, Te, Hg or Tl can be too wide as well as too narrow."], "values": {"r²SCAN_gap_without_the_coupling_eV": 1.13, "r²SCAN_gap_with_the_coupling_eV": 1.13, "valence_top_at": "H", "conduction_bottom_at": "A", "valence_spin_splitting_meV": 8, "conduction_spin_splitting_meV": 8, "conduction_spin_splitting_coefficient_α_eV_Å": 0.38}, "structure": {"cell": {"a": 4.017, "c": 9.036}, "sites": [["Hg", "1a", 0, 0, 0], ["In", "1b", "1/3", "2/3", 0.4486], ["Se", "1c", "2/3", "1/3", 0.3152], ["Cl", "1b", "1/3", "2/3", 0.707]], "relaxed_in": "r²SCAN+rVV10", "starting_structure": "a calculated one from the Alexandria database"}, "ground_state": {"method": "r²SCAN+rVV10", "program": "dft", "energy_above_hull_meV_per_atom": 139, "magnetic_order": "none"}, "notes_on_the_results": {"notes": ["Without the coupling, neither edge is a threefold level that lies clear of the other bands, so no split-off energy is given.", "Spins at the valence edge: the band's two branches lie 7.5 meV apart. The edge is a valley away from the k-points at which time reversal makes them meet, so it has no linear coefficient. Of such points the band comes nearest to the edge at M, 281 meV lower, near which its branches part by 2αk, with α of 0.07 eV Å along [0 1 0], under 0.05 roughly along [2 1 0], and next to nothing at right angles to both.", "Spins at the conduction edge: the band's two branches lie 8.3 meV apart. The edge lies 0.011 Å⁻¹ from A, where time reversal makes them meet, and 2.1 meV lower than the band there. Near A they part by 2αk, with a linear coefficient α of 0.38 eV Å across [0 0 1] and next to nothing along it. The spins circle round the point at right angles to k, in Rashba's pattern. Their component along any one axis makes up at most 50% of their squared length, with each direction of k weighted by its splitting squared. Rashba's pattern makes up 100% of the spins' squared length, with the same weights.", "The remaining notes are on the crystal's structure and ground state.", "The crystal's relaxation began in space group Cm with 4 atoms in the primitive cell, and ended within 0.03 Å of the higher symmetry of space group P3m1."]}, "run_times": {"this_property": ["r²SCAN single point, 2 runs (4 atoms): 9 s (72 k-points) and 19 s (288 k-points) on 4 vCPUs (Intel Xeon).", "r²SCAN single point with band energies, 3 runs (4 atoms, 72 k-points): from 8 s (bands at 15 k-points) to 17 s (bands at 133 k-points) on 4 vCPUs (Intel Xeon), summing to 35 s.", "r²SCAN+SOC single point with band energies (4 atoms, 72 k-points, with a search for the band edges over many further k-points): 30 s on 16 vCPUs (Intel Xeon).", "Together these used 12 vCPU-minutes."]}}